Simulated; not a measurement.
{"formula": "C7H14Ag2N4S2", "space_group": "P-1", "property": "band gap", "method": {"name": "HSE06, without phonons or spin–orbit coupling, but for the values that name the coupling", "program": "dft"}, "notes": ["HSE06's band edges were sought on its k-mesh, at points where the ground state's bands lie at or near their edges, and where its own levels pointed to a narrower gap. So a place that symmetry doesn't fix is usually taken from those bands, and is only rough.", "Coordinates of k are in the reciprocal axes of the conventional cell."], "structure": {"cell": {"a": 5.872, "b": 6.732, "c": 15.628, "alpha": 85.33, "beta": 84.55, "gamma": 79.87}, "sites": [["Ag", "2i", 0.0626, 0.2313, 0.0492], ["Ag", "2i", 0.145, 0.2695, 0.5239], ["C", "2i", 0.2466, 0.763, 0.3269], ["C", "2i", 0.3635, 0.8745, 0.7934], ["C", "2i", 0.3529, 0.6743, 0.576], ["C", "2i", 0.3951, 0.6521, 0.8224], ["C", "2i", 0.4079, 0.7776, 0.0499], ["C", "2i", 0.4168, 0.0648, 0.2528], ["C", "2i", 0.4606, 0.8443, 0.2867], ["N", "2i", 0.1283, 0.875, 0.4008], ["N", "2i", 0.1717, 0.5887, 0.8529], ["N", "2i", 0.3988, 0.2557, 0.9791], ["N", "2i", 0.4816, 0.2688, 0.4583], ["H", "2i", 0.0632, 1.0196, 0.3802], ["H", "2i", 0.0821, 0.5785, 0.8013], ["H", "2i", 0.1205, 0.7692, 0.2791], ["H", "2i", 0.2023, 0.4479, 0.8831], ["H", "2i", 0.2496, 0.8876, 0.4418], ["H", "2i", 0.2225, 0.9097, 0.7502], ["H", "2i", 0.2947, 0.6047, 0.35], ["H", "2i", 0.3088, 0.9644, 0.8495], ["H", "2i", 0.2787, 0.0891, 0.2085], ["H", "2i", 0.3572, 0.1625, 0.3061], ["H", "2i", 0.4095, 0.1761, 0.6656], ["H", "2i", 0.4797, 0.5633, 0.7687], ["H", "2i", 0.4619, 0.2491, 0.7662], ["H", "2i", 0.5079, 0.6202, 0.8753], ["S", "2i", 0.1166, 0.6006, 0.6216], ["S", "2i", 0.1391, 0.8228, 0.0918]], "relaxed_in": "r²SCAN+rVV10", "starting_structure": "a measured one from the Crystallography Open Database"}, "values": {"band_gap_eV": 4.24, "gap_type": "indirect", "valence_top_at": "zone-boundary point k = (0.5, 0.5, 0)", "conduction_bottom_at": "Γ", "least_direct_gap_eV": 4.43, "least_direct_gap_at": "near k = (−0.38, 0.11, 0.08)", "band_gap_with_spin_orbit_eV": 4.23}, "ground_state": {"method": "r²SCAN+rVV10", "program": "dft", "energy_above_hull_meV_per_atom": 166, "band_gap_eV": 3.23, "magnetic_order": "none"}, "notes_on_the_results": {"notes": ["The gap with spin–orbit coupling is HSE06's, less the 0.01 eV that the coupling takes from the gap in r²SCAN on this structure.", "The remaining notes are on the crystal's structure and ground state.", "Its volume ends 7% smaller than in the measured structure from which it began. The calculation leaves out thermal and zero-point expansion."], "on_the_method": {"known_error": "In our tests on crystals other than halides to which it gave 4 to 6 eV, HSE06 missed 14 measured band gaps by 0.4 eV on average, nearly always too narrow, and 28 edges of absorption by as much, either way."}}, "run_times": {"this_property": ["HSE06 single point with band energies (58 atoms, 12 k-points, bands at 7 k-points): 43 s on 32 vCPUs (AMD EPYC).", "r²SCAN single point, 2 runs (58 atoms): 9 s (16 k-points) and 25 s (72 k-points) on 16 vCPUs (AMD EPYC).", "r²SCAN single point with band energies, 2 runs (58 atoms, 16 k-points): 19 s (bands at 44 k-points) and 30 s (bands at 71 k-points) on 16 vCPUs (AMD EPYC).", "r²SCAN+SOC single point with band energies (58 atoms, 16 k-points, with a search for the band edges over many further k-points): 40 s on 16 vCPUs (AMD EPYC).", "Together these used 56 vCPU-minutes.", "Of these, the runs added for a study of the band edges with spin–orbit coupling (methods run: r²SCAN, r²SCAN+SOC) used 33 vCPU-minutes.", "A calculation may also rest on runs that weren't added for it."]}}